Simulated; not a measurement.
{"formula": "K2AgPu3O12", "space_group": "R-3m", "property": "magnetic ground state among collinear orders", "method": {"name": "r²SCAN+U (U = 1 eV on Pu)", "program": "dft", "known_error": "Our tests don't give its error for the magnetic order of a compound of Np or Pu, and it can choose the wrong order, or give one to a crystal that really has none."}, "notes": ["The moments are spins alone, and a site's is that within a sphere whose radius is about 0.4 of its atom's shortest bond.", "A label such as O1 counts that element's sites, in the structure's order.", "The values with spin–orbit coupling rest on a further run, with no atom moved and the spins started along c. All the others leave it out. A small change in an actinide's spin doesn't show that the coupling matters little.", "The moments on plutonium are the spins alone, without the orbital moment, which opposes the spin and is usually as large or larger. The real moments on plutonium, and their order, may be quite different, or they may vanish.", "With spin–orbit coupling a gap in r²SCAN+U is usually too narrow, so it needn't be nearer the real one than the gap without."], "caution": "Some of these results are doubtful; see the notes after them.", "values": {"magnetic_order": "ferrimagnetic", "kind_of_order_is_decided_in_this_method": false, "net_moment_μB_per_formula_unit": 1.0, "magnetisation_T": 0.041, "site_moments_μB": {"Pu": [1.02, -1.04], "O1": [-0.01, -0.1], "O2": [0.04, -0.05]}, "with_spin_orbit": {"sizes_of_spin_moments_μB": {"Pu": 0.99}, "net_spin_moment_μB_per_formula_unit": 0.97}, "without_it_on_the_same_k_points": {"sizes_of_spin_moments_μB": {"Pu": 1.03}, "net_spin_moment_μB_per_formula_unit": 1.0}, "list_of_orders": [{"order": "the ground state's order (spins opposed in 2/3 of the Pu–Pu pairs at 3.95 Å, 2/3 at 5.80 Å and 2/3 at 6.83 Å)", "energy_meV_per_magnetic_atom": -7.9}, {"order": "spins opposed in 2/3 of the Pu–Pu pairs at 3.95 Å, 1/3 at 5.80 Å and 2/3 at 6.83 Å", "energy_meV_per_magnetic_atom": -7.9}, {"order": "spins opposed in 2/3 of the Pu–Pu pairs at 3.95 Å, 1/3 at 5.80 Å and 1/3 at 6.83 Å", "energy_meV_per_magnetic_atom": -7.5}, {"order": "spins opposed in 2/3 of the Pu–Pu pairs at 3.95 Å, 2/3 at 5.80 Å and 1/3 at 6.83 Å", "energy_meV_per_magnetic_atom": -7.5}, {"order": "parallel spins", "energy_meV_per_magnetic_atom": 0}]}, "structure": {"cell": {"a": 7.892, "c": 15.991}, "sites": [["K", "6c", 0, 0, 0.3963], ["Ag", "3a", 0, 0, 0], ["Pu", "9d", 0.5, 0, 0.5], ["O", "18h", 0.1297, 0.8703, 0.1406], ["O", "18h", 0.1983, 0.8017, 0.9416]], "relaxed_in": "r²SCAN+U (U = 1 eV on Pu)", "starting_structure": "a calculated one from the Alexandria database"}, "ground_state": {"method": "r²SCAN+U", "program": "dft", "energy_above_hull_meV_per_atom": 131}, "notes_on_the_results": {"notes": ["By their coarse meshes of k-points, the list's energies can be several meV off.", "The crystal's relaxation moved far from the starting structure.", "The magnetic order is undecided, since the lowest states are too close to rank with confidence. One of them has opposed spins and no net moment, and the values are for another. Spins are opposed in 2/3 of the Pu–Pu pairs at 3.95 Å.", "This is the lowest state found from 12 collinear starts. The list's distances and energies, per Pu, are from rougher runs with fewer k-points, on the structure relaxed from parallel spins. With the full k-points, and relaxed only where that promised a gain, this state lies 7.9 meV per Pu below parallel spins. Relaxing this order promised next to no gain, so its structure is the one to which the parallel start relaxed. The list leaves out further states, from 0.0 up.", "The electrons with a U may settle in several states, and this is the lowest that a search found in this cell."]}}